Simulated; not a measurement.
{"series": "Ir(EtCp)(chd)* + O* → Ir(cyclo[C(CHCH3)CHCHCHCH])(chd)* + OH* (EtCp is ethylcyclopentadienyl, C7H9) (chd is 1,3-cyclohexadiene, C6H8) on Ir(111)", "what_changes": "the layer that covers the face", "about": "These values are gathered from the members' own records, and the series may have further members that aren't given here. A pair of members is compared in the methods that have both. The methods disagree on it if two put it in opposite orders, each by more than any stated margin, and it's otherwise too close to tell if one is within that margin. Signs are counted likewise. A percentage is null where the mean size is within the margin. Agreement between methods doesn't show that they're right.", "quantities": [{"quantity": "the top above the reactants, in eV", "methods_and_checks": ["Plane-wave PAW DFT. rev-vdW-DF2 made the structures and vibrations, from starts that learned potentials proposed, and r²SCAN+rVV10, optB88-vdW and RPBE are single points on those structures. optB88-vdW is close kin to rev-vdW-DF2, so their agreement shows little. RPBE has no dispersion, so it binds large fragments too weakly, to the slab and to each other. A star marks what is adsorbed. Energies are electronic, with no zero-point energy unless they say so. PET-MAD ran with D3 dispersion. A covered cell keeps its whole layer, and no barrier to getting through that is counted. Against 15 barriers of small molecules on Ru, Rh, Ir and NiAl, derived from measurements (three are those of functionals that match molecular beams, one of them RPBE), the mean absolute error was 0.41 eV (46% of the mean size) in rev-vdW-DF2, 0.50 (55%) in r²SCAN+rVV10, 0.35 (39%) in optB88-vdW and 0.16 (18%) in RPBE. On average rev-vdW-DF2 put the 7 from the gas 0.56 eV (77%) too low, the 5 splittings on the surface 0.29 eV (31%) too low and the 3 recombinations 0.28 eV (22%) too high. In rev-vdW-DF2, 29 differences between them of over 0.2 eV (0.87 on average) were 58% off, and 86% had the right sign. So rev-vdW-DF2 missed our pass mark (0.2 eV and 25%, with differences under 50% off and 85% right in sign). RPBE met it. Trends between faces are barely tested. No measured case had a halogen, a precursor or a large ligand, or was on Mo or a silicide. That check is of clean faces. Among spectators only two values were checked, water's binding among O on Ru and CO's barrier to burning among O on Rh (with 0.44 of a layer, against the measured 0.5), and the mean absolute error was 0.18 eV (20% of the mean size) in rev-vdW-DF2, 0.33 (37%) in r²SCAN+rVV10, 0.18 (21%) in optB88-vdW and 0.27 (30%) in RPBE. These are too few for a pass."], "members": [{"member": "none", "rev-vdW-DF2": 1.34, "r²SCAN+rVV10": 1.56, "optB88-vdW": 1.34, "RPBE": 1.09}, {"member": "O*, 8 in the cell, or 5.0 a nm²", "note": "Its own record lists doubts.", "rev-vdW-DF2": 1.19, "r²SCAN+rVV10": 1.28, "optB88-vdW": 1.22, "RPBE": 1.34}, {"member": "O*, 12 in the cell, or 7.4 a nm²", "note": "Its own record lists doubts.", "rev-vdW-DF2": 0.97, "r²SCAN+rVV10": 1.06, "optB88-vdW": 1.04, "RPBE": 0.87}], "agreement": {"margin": 0.05, "all methods but RPBE": {"on_each_member's_sign": {"agree": 3, "disagree": 0}, "on_each_pair's_order": {"agree": 3, "disagree": 0}}, "all methods": {"on_each_member's_sign": {"agree": 3, "disagree": 0}, "on_each_pair's_order": {"agree": 2, "disagree": 1}}, "r²SCAN+rVV10 against rev-vdW-DF2": {"on_each_member's_sign": {"agree": 3, "disagree": 0}, "on_each_pair's_order": {"agree": 3, "disagree": 0}, "mean_difference": 0.133, "mean_absolute_difference_as_percent_of_the_mean_size": 11.4, "mean_absolute_difference_in_changes_between_members_as_percent_of_their_mean_size": 35.1}, "optB88-vdW against rev-vdW-DF2": {"on_each_member's_sign": {"agree": 3, "disagree": 0}, "on_each_pair's_order": {"agree": 3, "disagree": 0}, "mean_difference": 0.0333, "mean_absolute_difference_as_percent_of_the_mean_size": 2.9, "mean_absolute_difference_in_changes_between_members_as_percent_of_their_mean_size": 18.9}, "RPBE against rev-vdW-DF2": {"on_each_member's_sign": {"agree": 3, "disagree": 0}, "on_each_pair's_order": {"agree": 2, "disagree": 1}, "mean_difference": -0.0667, "mean_absolute_difference_as_percent_of_the_mean_size": 14.3, "mean_absolute_difference_in_changes_between_members_as_percent_of_their_mean_size": 108.1}}}]}